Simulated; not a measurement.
{"formula": "MgHg2CdTe4", "space_group": "I-42m", "property": "point defect", "of": {"defect": "Pm on Hg's site"}, "method": {"name": "HSE06 supercell at one k-point, with the atoms held where r²SCAN+rVV10 left them after a search in PBEsol, and corrected for its size, with the 4f electrons of Pm held in the core, as many as Pm³⁺ has", "program": "VASP 6.6.1, with our DFT code for the band gap and the permittivities, and pydefect 0.10.1 for the correction", "known_error": "This sort of defect wasn't checked systematically, but donors' levels deeper than 0.1 eV were 0.3 eV from measured ones on average, and anion vacancies' 0.5 eV; any level at which the 4f shell of Pm gains or loses an electron is missing, and so is any charge that needs one."}, "notes": ["Charges from +1 to −1 were calculated, in a supercell of 48 atoms whose images lie 12.2 Å apart. There, at one mean-value k-point, away from Γ, VASP relaxed ten defect structures with PBEsol, and then, with r²SCAN+rVV10, the best at each charge that the defect held. A relaxation stops, often at its first step in the second functional, once it is predicted to gain under 4 meV more in the first or 8 meV in the second, and that gain is counted. One that runs out of steps may have up to 50 meV left. The size correction (after Kumagai and Oba) uses a static permittivity of 13.0 to 15.5 by axis.", "Only the nearest neighbours are listed, so longer bonds may be left out.", "A shallow level's depth isn't the hybrid's own, since the model takes its mass and permittivity from the study in r²SCAN.", "The remaining notes are on the crystal's structure and ground state.", "The ground state's two gaps alone don't show whether spin–orbit coupling has inverted the bands.", "Without spin–orbit coupling, a narrow gap in r²SCAN+rVV10 of a compound of Sb, Te, Hg or Tl can be too wide as well as too narrow.", "With spin–orbit coupling a gap in r²SCAN+rVV10 is usually too narrow, unless the bands are inverted, so it needn't be nearer the real one than the gap without."], "caution": "Some of these results are doubtful; see the notes after them.", "structure": {"cell": {"a": 6.513, "c": 12.954}, "sites": [["Mg", "2a", 0, 0, 0], ["Hg", "4d", 0, 0.5, 0.25], ["Cd", "2b", 0, 0, 0.5], ["Te", "8i", 0.2475, 0.2475, 0.1231]], "relaxed_in": "r²SCAN+rVV10", "starting_structure": "a calculated one from the Alexandria database"}, "values": {"host_band_gap_eV": 1.11, "stable_charges": [1, 0], "transition_levels": [{"charges": "+1/0", "above_valence_band_eV": 1.11, "below_conduction_band_eV": 0.0, "kind": "shallow donor"}]}, "ground_state": {"method": "r²SCAN+rVV10", "program": "our DFT code", "energy_above_hull_meV_per_atom": 11, "magnetic_order": "none"}, "notes_on_the_results": {"notes": ["VASP then ran HSE06 on two of the defect's structures and on the perfect cell, with the atoms held. Those are the states that were stable in r²SCAN or might become so, and the hybrid hasn't tested any other charge. The valence-band top is the perfect cell's highest level, moved by r²SCAN's step from its k-point to the true top, and the gap of 1.1 eV is HSE06's by our DFT code. These values leave out spin–orbit coupling, which narrows the ground state's gap by 0.24 eV.", "As the Fermi level rises through the gap, the defect's charge goes from +1 to 0. (+1/0) is shallow: no deeper state of its electron was found, and a hydrogen-like model with a calculated band mass of 0.093 free-electron masses binds it by under 0.01 eV. No negative state was found to be stable in the gap.", "Counting from the valence-band top, the study from r²SCAN+rVV10's energies, in the same gap, has (+1/0) shallow, under 0.01 eV from the conduction-band bottom by a hydrogen-like model.", "At a charge of +1, it has 4 Te at 3.00 Å, where Hg had 4 Te at 2.83 Å.", "In HSE06 some of the charge is in a band at a charge of 0, so that state is left out.", "The 4f electrons of Pm are held in the core, so any band edge, level or trapping that they would bring is left out. At a charge of −1 the extra electrons spread widely from each of the search's usual starting structures that settled in PBEsol, whose conduction band lies too low. So three distorted starting structures were relaxed again at a k-point where that band lies 0.48 eV higher. The lowest structure that kept those electrons localised was relaxed in r²SCAN+rVV10 at the usual k-point, and kept them there too.", "These further numbers aren't settled. A state at a charge of 0 isn't counted, since some of the charge is in a band. If it is counted, then by HSE06's own states, at +1 and 0, (+1/0) lies 0.79 eV inside the conduction band. The energy of so spread an electron depends on the cell. At its one k-point, the perfect crystal's lowest empty level lies 0.97 eV above the conduction-band bottom, and the electron gains up to 0.08 eV by exchange with itself."]}, "run_times": {"this_property": ["Our DFT code, r²SCAN single point, 2 runs (8 atoms): 9 s (32 k-points) and 15 s (147 k-points) on 4 vCPUs (AMD EPYC).", "Our DFT code, r²SCAN single point with band energies, 3 runs (8 atoms, 75 k-points): from 11 s (bands at 3 k-points) to 27 s (bands at 61 k-points) on 4 vCPUs (AMD EPYC), summing to 50 s.", "Our DFT code, HSE06 single point (8 atoms, 75 k-points): 44 s on 16 vCPUs (AMD EPYC).", "Our DFT code, r²SCAN DFPT Γ-point phonons, permittivity and Born charges with their ground state (8 atoms, 147 k-points, further k-points of its own for the field's response): 89 s on 16 vCPUs (AMD EPYC).", "pydefect, finite-size charge corrections, 12 runs: 2 to 3 s each on 4 vCPUs, summing to 32 s.", "Its runs, timed or not, include those on the perfect crystal, and the semilocal search for the defect's structures."]}}